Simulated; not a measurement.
{"formula": "Hf2Al", "space_group": "I4/mcm", "property": "vacancy", "of": {"defect": "Al vacancy", "charge": 0}, "method": {"name": "r²SCAN supercell, relaxed in a fixed cell", "program": "dft", "known_error": "In 25 pure metals the vacancy's energy was 0.3 eV from the measured one on average and up to 1.1 eV off; no alloy or metallic compound was checked, and of magnetic compounds only two oxides, whose O vacancies were 0.3 and 0.9 eV too high."}, "notes": ["It is in a supercell of 48 atoms that repeats every 10.5 Å.", "Its cell was run without spin, so no moment was looked for.", "In the compound the chemical potential of Al is at most its element's, and wherever it is lower, the vacancy costs less by as much.", "The values leave out spin–orbit coupling."], "values": {"formation_energy_with_its_atom_put_in_its_element_eV": 2.41, "the_same_with_no_atom_moved_eV": 2.46, "element_as": "fcc Al (space group Fm-3m)", "change_of_net_moment_muB": null}, "structure": {"cell": {"a": 6.815, "c": 5.232}, "sites": [["Hf", "8h", 0.1513, 0.6513, 0], ["Al", "4a", 0, 0, 0.25]], "relaxed_in": "r²SCAN", "starting_structure": "a calculated one from the Materials Project"}, "ground_state": {"method": "r²SCAN", "program": "dft", "energy_above_hull_meV_per_atom": 37, "magnetic_order": "none"}, "notes_on_the_results": {"notes": ["Relaxing moves the nearest atoms: 2 Al by 0.02 Å inwards; 8 Hf by under 0.01 Å.", "A learned potential (PET-OMat) gave DFT its first guess, and found no other low minimum by pushing the atoms around this vacancy."]}, "run_times": {"this_property": ["The learned potential PET-OMat, relaxations of a supercell with a vacancy (47 atoms, 1 defect position): 19 s on 16 vCPUs (AMD EPYC).", "r²SCAN relaxation in a fixed cell, 2 runs (3×3×3 k-mesh, 4 steps): 24 s (48 atoms) and 30 s (47 atoms) on 16 vCPUs (AMD EPYC).", "r²SCAN single point, 2 runs (6 atoms): 8 s (6×6×6 k-mesh) and 26 s (1,536 k-points) on 4 vCPUs (Intel Xeon).", "r²SCAN single point, 2 runs (47 atoms): 35 s (3×3×3 k-mesh) and 2.5 min (192 k-points) on 16 vCPUs (Intel Xeon).", "Together these used 71 vCPU-minutes.", "Its runs, timed or not, include those on the perfect crystal, but not any shared ones behind its element's energy."]}}